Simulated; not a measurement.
{"formula": "Ce2Pd9Sb3", "space_group": "Cmcm", "property": "magnetic ground state among collinear orders", "method": {"name": "r²SCAN", "program": "dft", "known_error": "On compounds of Ce, Yb and the actinides in our tests, it told rightly whether a magnet has a net moment or is an antiferromagnet in 29 of 41, and gave moments to 30 of 43 that have no magnetic order. Its competing phases and elements may have used any of our builds. Put on one zero, their energies agreed within 0.13 meV per atom in nine of ten, but about one magnetic run in fifty ended in another state."}, "notes": ["The moments are spins alone, and a site's is that within a sphere whose radius is about 0.4 of its atom's shortest bond.", "The values with spin–orbit coupling rest on a further run, with no atom moved and the spins started along c. All the others leave it out. A small change in Ce's spin doesn't show that the coupling matters little.", "The polarisation is averaged over about 0.1 eV.", "r²SCAN leaves the 4f electron of trivalent Ce at the Fermi level, which can make an insulator a metal. A partly filled 4f shell has several states in r²SCAN, and a calculation can end in one that is up to 0.1 eV per atom above the lowest.", "r²SCAN can give a metal moments that are too large, or that the real one lacks, and can choose the wrong order.", "The moment on Ce is the spin alone, without the orbital moment, which opposes the spin and is usually larger."], "caution": "Some of these results are doubtful; see the notes after them.", "values": {"magnetic_order": "ferrimagnetic", "kind_of_order_is_decided_in_this_method": false, "net_moment_μB_per_formula_unit": 0.01, "magnetisation_T": 0.0, "site_moments_μB": {"Ce": [0.96, -0.96]}, "spin_polarisation_at_fermi_level_percent": 0, "with_spin_orbit": {"sizes_of_spin_moments_μB": {"Ce": 0.94}}, "without_it_on_the_same_k_points": {"sizes_of_spin_moments_μB": {"Ce": 0.96}}, "list_of_orders": [{"order": "spins opposed in none of the Ce–Ce pairs at 4.29 Å, half at 4.83 Å and half at 5.47 Å", "energy_meV_per_magnetic_atom": -5.4}, {"order": "spins opposed in all of the Ce–Ce pairs at 4.29 Å, half at 4.83 Å and half at 5.47 Å", "energy_meV_per_magnetic_atom": -5.4}, {"order": "spins opposed in all of the Ce–Ce pairs at 4.29 Å, all at 4.83 Å and half at 5.47 Å", "energy_meV_per_magnetic_atom": -5.1}, {"order": "spins opposed in all of the Ce–Ce pairs at 4.29 Å, none at 4.83 Å and half at 5.47 Å", "energy_meV_per_magnetic_atom": -4.5}, {"order": "the ground state's order (spins opposed in all of the Ce–Ce pairs at 4.29 Å, all at 4.83 Å and none at 5.47 Å)", "energy_meV_per_magnetic_atom": -0.1}, {"order": "parallel spins", "energy_meV_per_magnetic_atom": 0}]}, "structure": {"cell": {"a": 13.893, "b": 8.086, "c": 9.356}, "sites": [["Ce", "8g", 0.1548, 0.1729, 0.25], ["Pd", "4c", 0, 0.8526, 0.25], ["Pd", "8f", 0, 0.3326, 0.0291], ["Pd", "8g", 0.0974, 0.5393, 0.25], ["Pd", "16h", 0.1709, 0.1729, 0.5865], ["Sb", "4a", 0, 0, 0], ["Sb", "8e", 0.3222, 0, 0]], "relaxed_in": "r²SCAN", "starting_structure": "a measured one from the Crystallography Open Database"}, "ground_state": {"method": "r²SCAN", "program": "dft", "energy_above_hull_meV_per_atom": 0}, "notes_on_the_results": {"notes": ["By their coarse meshes of k-points, the list's energies can be several meV off.", "The magnetic order is undecided, since the lowest states are too close to rank with confidence. One of them has a net moment of 2.0 μB per formula unit, and the values are for another. Its opposed Ce moments are equal, as in an antiferromagnet, and it counts as ferrimagnetic only because the cell that was calculated lacks the symmetry that relates their sites in the structure that is given. Spins are opposed in all of the Ce–Ce pairs at 4.30 Å and in all at 4.83 Å.", "This is the lowest state found from 16 collinear starts. The list's distances and energies, per Ce, are from rougher runs with fewer k-points, on the structure to which parallel spins first relaxed. With the two compared states relaxed and with the full k-points, this state lies 0.4 meV per Ce below parallel spins. The list leaves out further states, from −4.1 up.", "Parallel spins gain 5.8 meV per Ce by a distortion that changes the crystal's symmetry, to which an opposed order led, and the comparison allows for that. Much of that gain may come from another filling of the f orbitals, and not from the atoms' moves.", "A distortion to a lower symmetry shifts atoms by up to 0.01 Å, which is averaged out in the structure that is given."]}}